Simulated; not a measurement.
{"material": "Nb₅Si₃ on c-BN(110)", "family": "contacts to nitride semiconductors", "design": {"semiconductor": "c-BN", "face": "(110)", "contact": "Nb5Si3"}, "name": "Nb₅Si₃ on c-BN(110)", "semiconductor": "c-BN", "semiconductor_face": "(110)", "contact": "Nb5Si3", "contact_structure": "relaxed from COD 1528784", "contact_space_group": "I4/mcm", "spin": "none, so any magnetic order is left out", "terminating_element": null, "segregated_element": null, "method": "Periodic cells of alternating semiconductor and contact, each with two interfaces and its own orientation of the contact, which takes the strain. The learned potential PET-MAD chose each cell's endings and arrangement. Our DFT code then relaxed all but the semiconductor's middle in r²SCAN (PAW, 480 eV). A barrier joins r²SCAN's Fermi level to the bulk's HSE06 band edges through the electrostatic potential in that middle, with spin–orbit coupling in the valence edge. It and the interface energy are means of the cell's two interfaces. The interface energy is against the bulk semiconductor and the strained contact, whose strain energy is the learned potential's, at the chemical potentials given, which are in the middle of any range that is left free, and against the pure element for any added atoms. That with no reservoir has each cell at the potentials that favour it least, of those that the two crystals allow. A relaxation has settled once its forces are under 0.12 eV/Å and the next step promises under 0.03 eV, or once they are under 0.35 eV/Å and two steps have gained under 0.03 eV.", "check_against_measurements": {"summary": "This method failed its comparison with measurements on such contacts. Against published electron barriers of 13 contacts on GaN and AlN, it was 1.16 eV off (root mean square), though studies of n-type and p-type layers differ by more than that among themselves. Within one study, the difference between two contacts was 1.00 eV off, which is worse than the 0.42 eV of predicting none. AlGaN₂, BN, most compounds and interface energies are unchecked. That comparison came before the search was made to favour stoichiometric faces, and a rerun of most of its cases was still worse than predicting none. The calculated gaps of GaN and AlN are 3.15 and 5.61 eV, against a measured 3.43 (Liu et al., MRS Proceedings) and 6.02 (Physical Review B 82, 075208, 2010). So these values are this method's, and aren't known to be a real contact's.", "properties": {}}, "notes": ["with one cell, the barrier is that of the arrangement found, and another search could give a different one", "every interface is clean and at 0 K; the search lets the outer 3 to 4 Å of each crystal mix, which for a reactive metal can take up most or all of the contact, as that may be only 11 Å thick", "the search is short and can miss the lowest arrangement, and the barriers have no image lowering or band bending", "the k-mesh is shifted to leave out the zone's centre, so states at a band's very edge aren't sampled; a negative barrier means that the Fermi level lies in the band, and its size is rough", "VASP supplied the band edges' small steps from the k-mesh to the true extrema, and the spin–orbit shift", "in choosing the cells, any more or less N than a stoichiometric face has was priced at whichever end of the semiconductor's range of chemical potentials favours it least"], "electron_barrier_eV": 2.94, "hole_barrier_eV": 2.84, "hse06_band_gap_eV": 5.78, "interface_energy_J_per_m2": 4.04, "interface_energy_with_no_reservoir_J_per_m2": 4.27, "values_are": "means over the cells", "cells_without_a_result": 0, "barrier_standard_error_eV": 0.27, "barrier_standard_error_is": "from the 0.27 eV by which such a contact's cells usually scatter", "chemical_potentials_against_the_elements_eV": {"B": -1.32, "N": -1.32, "Nb": -0.59, "Si": -0.98}, "cells": [{"contact_face": "(110)", "contact_strains_percent": [5.3, -5.0], "area_angstrom2": 55.4, "formula": "B96N96Nb36Si20", "electron_barrier_eV": 2.94, "hole_barrier_eV": 2.84, "interface_energy_J_per_m2": 4.04, "k_mesh": [4, 4, 1], "largest_force_eV_per_angstrom": 0.31, "relaxation_settled": true, "thickest_mixed_layer_angstrom": 0.0, "contact_atoms": 56, "contact_atoms_over_3.6_angstrom_from_the_semiconductors": 42, "structure_from_the_learned_potential": {"lattice_angstrom": [[2.555, 7.227, 0.0], [-7.665, 0.0, 0.0], [3.83, 1.814, 37.593]], "species": ["Nb", "Nb", "Nb", "Nb", "Si", "Si", "Si", "Nb", "Nb", "Si", "Si", "Nb", "Nb", "Nb", "Nb", "N", "N", "N", "N", "B", "N", "B", "B", "N", "B", "B", "B", "N", "N", "N", "B", "B", "N", "B", "B", "N", "B", "B", "N", "N", "N", "N", "B", "N", "N", "B", "B", "B", "N", "B", "B", "B", "N", "B", "N", "N", "N", "B", "B", "B", "B", "N", "N", "B", "B", "B", "N", "N", "N", "N", "N", "N", "B", "B", "B", "N", "N", "N", "N", "N", "N", "B", "B", "B", "B", "B", "B", "N", "N", "N", "N", "N", "N", "B", "B", "B", "B", "B", "B", "N", "N", "N", "N", "N", "N", "B", "B", "B", "B", "B", "B", "N", "N", "N", "N", "N", "N", "B", "B", "B", "B", "B", "B", "N", "N", "N", "N", "N", "N", "B", "B", "B", "B", "B", "B", "N", "N", "N", "N", "N", "N", "B", "B", "B", "B", "B", "B", "N", "N", "B", "N", "B", "B", "N", "B", "B", "N", "N", "B", "N", "N", "B", "B", "B", "B", "N", "N", "N", "B", "N", "B", "B", "B", "B", "B", "N", "B", "N", "N", "B", "N", "N", "N", "N", "B", "B", "N", "B", "B", "N", "B", "B", "N", "N", "N", "B", "B", "B", "B", "N", "B", "B", "N", "N", "N", "N", "N", "Nb", "Nb", "Nb", "Nb", "Si", "Si", "Nb", "Nb", "Si", "Si", "Si", "Nb", "Nb", "Nb", "Nb", "Si", "Nb", "Nb", "Nb", "Nb", "Si", "Si", "Nb", "Nb", "Si", "Nb", "Nb", "Nb", "Nb", "Si", "Si", "Si", "Nb", "Nb", "Nb", "Nb", "Si", "Si", "Nb", "Nb", "Si"], "cartesian_positions_angstrom": [[-4.388, 3.466, -14.202], [-3.198, 6.11, -14.172], [-2.668, 1.074, -14.154], [0.219, 1.296, -14.143], [-0.637, 5.782, -14.064], [0.73, 3.816, -14.055], [-5.069, 1.157, -12.986], [1.562, 5.858, -12.726], [-1.458, 3.783, -12.697], [-3.824, 4.784, -11.937], [-1.225, 1.146, -11.848], [-1.122, 6.639, -11.582], [-6.404, 2.914, -11.583], [-3.515, 2.368, -11.409], [-6.566, -0.019, -11.27], [-2.551, 6.318, -9.589], [-0.026, 6.26, -9.584], [-5.105, 2.626, -9.583], [0.03, 2.684, -9.562], [-1.272, 1.917, -9.521], [-5.105, 6.292, -9.539], [-6.401, 1.808, -9.503], [-3.832, 5.507, -9.469], [-2.577, 2.634, -9.474], [1.269, 5.563, -9.432], [-1.287, 5.509, -9.423], [-3.838, 1.829, -9.34], [1.283, 4.495, -8.346], [-3.833, 4.491, -8.355], [-1.273, 0.877, -8.338], [-5.102, 3.604, -8.344], [0.006, 3.605, -8.332], [-1.285, 4.485, -8.332], [-2.553, -0.006, -8.293], [-2.565, 3.607, -8.295], [-6.388, 0.866, -8.281], [0.001, -0.014, -8.265], [-5.111, -0.009, -8.262], [-3.838, 0.848, -8.248], [-0.001, 2.706, -7.032], [-5.11, 2.707, -7.039], [0.001, 6.308, -7.033], [-1.277, 1.811, -7.012], [-2.561, 6.295, -7.014], [-5.109, 6.304, -7.0], [-3.835, 5.401, -7.007], [-6.389, 1.807, -7.002], [1.277, 5.415, -7.001], [-2.558, 2.703, -7.008], [-1.275, 5.405, -7.006], [-3.834, 1.798, -6.978], [-0.002, 3.605, -5.742], [-1.278, 4.511, -5.756], [-5.108, 3.611, -5.748], [-3.831, 4.511, -5.749], [-1.274, 0.904, -5.752], [1.277, 4.503, -5.759], [-2.553, 3.606, -5.729], [-2.549, -0.002, -5.741], [-5.118, -0.002, -5.728], [-7.664, -0.001, -5.727], [-6.391, 0.903, -5.746], [-3.836, 0.894, -5.737], [1.278, 5.417, -4.47], [-1.275, 5.415, -4.465], [-3.828, 5.422, -4.46], [-2.554, 2.706, -4.464], [-2.551, 6.322, -4.47], [0.001, 6.324, -4.474], [0.004, 2.706, -4.47], [-5.107, 2.713, -4.475], [-5.11, 6.32, -4.468], [-6.381, 1.807, -4.464], [-1.274, 1.809, -4.46], [-3.832, 1.805, -4.459], [-1.278, 4.517, -3.194], [-3.832, 0.903, -3.194], [1.278, 4.517, -3.194], [-1.278, 0.903, -3.194], [-3.832, 4.517, -3.194], [-6.387, 0.903, -3.194], [-2.555, 0.0, -3.194], [-2.555, 3.613, -3.194], [-7.665, 0.0, -3.194], [0.0, 3.613, -3.194], [-5.11, 0.0, -3.194], [-5.11, 3.613, -3.194], [0.0, 6.323, -1.916], [-2.555, 2.71, -1.916], [-5.11, 6.323, -1.916], [0.0, 2.71, -1.916], [-2.555, 6.323, -1.916], [-5.11, 2.71, -1.916], [-1.278, 1.807, -1.916], [-1.278, 5.42, -1.916], [-6.387, 1.807, -1.916], [1.278, 5.42, -1.916], [-3.832, 1.807, -1.916], [-3.832, 5.42, -1.916], [-1.278, 0.903, -0.639], [-1.278, 4.517, -0.639], [-6.387, 0.903, -0.639], [1.278, 4.517, -0.639], [-3.832, 0.903, -0.639], [-3.832, 4.517, -0.639], [0.0, 3.613, -0.639], [0.0, 7.227, -0.639], [-5.11, 3.613, -0.639], [-5.11, 7.227, -0.639], [-2.555, 3.613, -0.639], [-2.555, 7.227, -0.639], [0.0, 2.71, 0.639], [0.0, 6.323, 0.639], [-5.11, 2.71, 0.639], [-5.11, 6.323, 0.639], [-2.555, 2.71, 0.639], [-2.555, 6.323, 0.639], [1.278, 5.42, 0.639], [-1.278, 1.807, 0.639], [-3.832, 5.42, 0.639], [-6.387, 1.807, 0.639], [-1.278, 5.42, 0.639], [-3.832, 1.807, 0.639], [1.278, 4.517, 1.916], [-1.278, 0.903, 1.916], [-3.832, 4.517, 1.916], [-6.387, 0.903, 1.916], [-1.278, 4.517, 1.916], [-3.832, 0.903, 1.916], [-7.665, 0.0, 1.916], [0.0, 3.613, 1.916], [-5.11, 0.0, 1.916], [-5.11, 3.613, 1.916], [-2.555, 0.0, 1.916], [-2.555, 3.613, 1.916], [-5.11, 6.323, 3.194], [0.0, 2.71, 3.194], [-2.555, 6.323, 3.194], [-5.11, 2.71, 3.194], [0.0, 6.323, 3.194], [-2.555, 2.71, 3.194], [-6.387, 1.807, 3.194], [1.278, 5.42, 3.194], [-3.832, 1.807, 3.194], [-3.832, 5.42, 3.194], [-1.278, 1.807, 3.194], [-1.278, 5.42, 3.194], [1.274, 4.517, 4.466], [-6.392, 0.906, 4.475], [-0.002, 3.613, 4.456], [-1.274, 0.904, 4.476], [-5.105, 3.622, 4.462], [-5.114, -0.0, 4.466], [-3.828, 4.523, 4.473], [-2.554, 3.615, 4.464], [-2.556, 0.005, 4.461], [-1.277, 4.521, 4.476], [-3.837, 0.902, 4.465], [0.002, -0.006, 4.47], [-0.006, 2.708, 5.732], [-2.561, 2.706, 5.745], [1.277, 5.42, 5.731], [-1.282, 1.806, 5.738], [-3.839, 1.808, 5.725], [-6.381, 1.818, 5.737], [0.001, 6.327, 5.752], [-5.109, 6.316, 5.759], [-5.105, 2.722, 5.757], [-3.838, 5.41, 5.75], [-2.566, 6.318, 5.762], [-1.276, 5.429, 5.744], [-0.005, 3.61, 6.972], [-7.66, -0.011, 7.004], [-2.566, -0.004, 7.008], [-2.557, 3.607, 7.01], [1.273, 4.517, 7.012], [-5.114, -0.007, 7.014], [-3.846, 0.897, 7.01], [-1.281, 0.878, 7.023], [-5.111, 3.621, 7.019], [-6.383, 0.895, 7.027], [-1.284, 4.52, 7.034], [-3.831, 4.515, 7.041], [-0.01, 2.663, 8.243], [-1.276, 1.8, 8.271], [-3.837, 1.808, 8.274], [-2.552, 2.668, 8.288], [1.266, 5.423, 8.298], [-6.388, 1.813, 8.292], [-5.118, 6.296, 8.328], [-3.824, 5.42, 8.339], [-1.282, 5.417, 8.344], [-5.108, 2.695, 8.344], [-2.554, 6.317, 8.364], [-0.006, 6.303, 8.351], [-0.005, 3.643, 9.339], [-0.002, 0.098, 9.42], [-5.115, 0.157, 9.453], [-2.553, 0.1, 9.465], [1.261, 4.447, 9.474], [-2.572, 3.621, 9.504], [-5.102, 3.725, 9.528], [-3.824, 0.888, 9.542], [-3.807, 4.502, 9.57], [-1.274, 4.444, 9.587], [-6.41, 0.858, 9.588], [-1.267, 0.903, 9.598], [-2.733, 1.792, 11.274], [0.314, 4.18, 11.409], [-2.579, 4.726, 11.582], [0.16, 1.234, 11.585], [-5.057, 2.961, 11.867], [0.004, 6.596, 11.949], [-5.291, 5.597, 12.698], [-4.832, 0.442, 12.727], [-1.242, 2.975, 12.99], [-3.106, 5.628, 14.062], [-7.026, 0.366, 14.071], [-3.618, 3.107, 14.151], [-6.506, 2.884, 14.158], [-1.921, 0.698, 14.173], [-0.557, 5.28, 14.206], [-1.232, 2.99, 15.342], [-5.276, 5.561, 15.682], [-4.856, 0.431, 15.686], [-2.525, 4.8, 16.457], [0.054, 1.181, 16.46], [0.052, 6.616, 16.484], [-5.058, 3.002, 16.472], [0.267, 4.055, 17.254], [-2.73, 1.936, 17.256], [-3.788, 6.606, 17.624], [-5.651, 1.67, 18.798], [-4.479, 4.318, 18.798], [-1.4, 6.497, 18.798], [1.489, 6.72, 18.799], [-1.903, 3.948, 18.799], [-0.559, 2.042, 18.8], [-3.788, 6.607, 19.976], [-2.731, 1.936, 20.344], [0.269, 4.056, 20.343], [0.056, 1.183, 21.136], [-2.526, 4.799, 21.14], [-5.056, 3.002, 21.128], [0.05, 6.615, 21.115], [-4.856, 0.431, 21.912], [-5.276, 5.561, 21.918], [-1.231, 2.99, 22.258]]}, "structure_relaxed_in_r2scan": {"lattice_angstrom": [[2.555, 7.227, 0.0], [-7.665, 0.0, 0.0], [3.834, 1.8, 37.609]], "species": ["Nb", "Nb", "Nb", "Nb", "Si", "Si", "Si", "Nb", "Nb", "Si", "Si", "Nb", "Nb", "Nb", "Nb", "N", "N", "N", "N", "B", "N", "B", "B", "N", "B", "B", "B", "N", "N", "N", "B", "B", "N", "B", "B", "N", "B", "B", "N", "N", "N", "N", "B", "N", "N", "B", "B", "B", "N", "B", "B", "B", "N", "B", "N", "N", "N", "B", "B", "B", "B", "N", "N", "B", "B", "B", "N", "N", "N", "N", "N", "N", "B", "B", "B", "N", "N", "N", "N", "N", "N", "B", "B", "B", "B", "B", "B", "N", "N", "N", "N", "N", "N", "B", "B", "B", "B", "B", "B", "N", "N", "N", "N", "N", "N", "B", "B", "B", "B", "B", "B", "N", "N", "N", "N", "N", "N", "B", "B", "B", "B", "B", "B", "N", "N", "N", "N", "N", "N", "B", "B", "B", "B", "B", "B", "N", "N", "N", "N", "N", "N", "B", "B", "B", "B", "B", "B", "N", "N", "B", "N", "B", "B", "N", "B", "B", "N", "N", "B", "N", "N", "B", "B", "B", "B", "N", "N", "N", "B", "N", "B", "B", "B", "B", "B", "N", "B", "N", "N", "B", "N", "N", "N", "N", "B", "B", "N", "B", "B", "N", "B", "B", "N", "N", "N", "B", "B", "B", "B", "N", "B", "B", "N", "N", "N", "N", "N", "Nb", "Nb", "Nb", "Nb", "Si", "Si", "Nb", "Nb", "Si", "Si", "Si", "Nb", "Nb", "Nb", "Nb", "Si", "Nb", "Nb", "Nb", "Nb", "Si", "Si", "Nb", "Nb", "Si", "Nb", "Nb", "Nb", "Nb", "Si", "Si", "Si", "Nb", "Nb", "Nb", "Nb", "Si", "Si", "Nb", "Nb", "Si"], "cartesian_positions_angstrom": [[-4.375, 3.54, -14.192], [-3.182, 6.185, -14.081], [-2.647, 1.186, -14.186], [0.245, 1.389, -14.179], [-0.625, 5.888, -14.027], [0.739, 3.916, -14.047], [-5.073, 1.259, -12.985], [1.576, 5.954, -12.703], [-1.5, 3.792, -12.779], [-3.867, 4.811, -11.834], [-1.165, 1.247, -11.935], [-0.983, 6.856, -11.554], [-6.384, 3.073, -11.573], [-3.486, 2.377, -11.406], [-6.515, 0.061, -11.279], [-2.537, 6.322, -9.583], [-0.037, 6.288, -9.591], [-5.111, 2.659, -9.554], [0.012, 2.722, -9.551], [-1.277, 1.955, -9.478], [-5.093, 6.337, -9.554], [-6.408, 1.842, -9.523], [-3.84, 5.498, -9.568], [-2.577, 2.663, -9.472], [1.288, 5.522, -9.611], [-1.284, 5.574, -9.335], [-3.845, 1.808, -9.372], [1.286, 4.536, -8.358], [-3.837, 4.515, -8.35], [-1.278, 0.893, -8.343], [-5.115, 3.629, -8.356], [0.026, 3.638, -8.34], [-1.283, 4.514, -8.307], [-2.555, 0.006, -8.305], [-2.577, 3.632, -8.312], [-6.385, 0.878, -8.294], [0.002, 0.003, -8.312], [-5.113, 0.004, -8.28], [-3.84, 0.864, -8.239], [-0.004, 2.719, -7.027], [-5.111, 2.706, -7.033], [0.009, 6.314, -7.023], [-1.278, 1.816, -7.026], [-2.566, 6.314, -7.015], [-5.111, 6.322, -7.023], [-3.842, 5.416, -7.029], [-6.392, 1.812, -7.024], [1.289, 5.419, -7.04], [-2.555, 2.714, -7.013], [-1.282, 5.427, -6.992], [-3.832, 1.809, -6.984], [0.007, 3.61, -5.748], [-1.278, 4.508, -5.744], [-5.115, 3.605, -5.758], [-3.841, 4.512, -5.751], [-1.277, 0.903, -5.755], [1.28, 4.517, -5.757], [-2.563, 3.61, -5.747], [-2.553, 0.001, -5.748], [-5.116, -0.002, -5.738], [-7.667, -0.004, -5.748], [-6.391, 0.903, -5.745], [-3.836, 0.902, -5.725], [1.273, 5.419, -4.473], [-1.278, 5.417, -4.469], [-3.836, 5.42, -4.472], [-2.555, 2.715, -4.466], [-2.556, 6.321, -4.466], [-0.003, 6.325, -4.472], [-0.005, 2.708, -4.468], [-5.112, 2.708, -4.469], [-5.115, 6.321, -4.47], [-6.39, 1.808, -4.469], [-1.281, 1.806, -4.472], [-3.832, 1.81, -4.46], [-1.278, 4.517, -3.194], [-3.832, 0.903, -3.194], [1.278, 4.517, -3.194], [-1.278, 0.903, -3.194], [-3.832, 4.517, -3.194], [-6.387, 0.903, -3.194], [-2.555, 0.0, -3.194], [-2.555, 3.613, -3.194], [-7.665, 0.0, -3.194], [0.0, 3.613, -3.194], [-5.11, 0.0, -3.194], [-5.11, 3.613, -3.194], [0.0, 6.323, -1.916], [-2.555, 2.71, -1.916], [-5.11, 6.323, -1.916], [0.0, 2.71, -1.916], [-2.555, 6.323, -1.916], [-5.11, 2.71, -1.916], [-1.278, 1.807, -1.916], [-1.278, 5.42, -1.916], [-6.387, 1.807, -1.916], [1.278, 5.42, -1.916], [-3.832, 1.807, -1.916], [-3.832, 5.42, -1.916], [-1.278, 0.903, -0.639], [-1.278, 4.517, -0.639], [-6.387, 0.903, -0.639], [1.278, 4.517, -0.639], [-3.832, 0.903, -0.639], [-3.832, 4.517, -0.639], [0.0, 3.613, -0.639], [0.0, 7.227, -0.639], [-5.11, 3.613, -0.639], [-5.11, 7.227, -0.639], [-2.555, 3.613, -0.639], [-2.555, 7.227, -0.639], [0.0, 2.71, 0.639], [0.0, 6.323, 0.639], [-5.11, 2.71, 0.639], [-5.11, 6.323, 0.639], [-2.555, 2.71, 0.639], [-2.555, 6.323, 0.639], [1.278, 5.42, 0.639], [-1.278, 1.807, 0.639], [-3.832, 5.42, 0.639], [-6.387, 1.807, 0.639], [-1.278, 5.42, 0.639], [-3.832, 1.807, 0.639], [1.278, 4.517, 1.916], [-1.278, 0.903, 1.916], [-3.832, 4.517, 1.916], [-6.387, 0.903, 1.916], [-1.278, 4.517, 1.916], [-3.832, 0.903, 1.916], [-7.665, 0.0, 1.916], [0.0, 3.613, 1.916], [-5.11, 0.0, 1.916], [-5.11, 3.613, 1.916], [-2.555, 0.0, 1.916], [-2.555, 3.613, 1.916], [-5.11, 6.323, 3.194], [0.0, 2.71, 3.194], [-2.555, 6.323, 3.194], [-5.11, 2.71, 3.194], [0.0, 6.323, 3.194], [-2.555, 2.71, 3.194], [-6.387, 1.807, 3.194], [1.278, 5.42, 3.194], [-3.832, 1.807, 3.194], [-3.832, 5.42, 3.194], [-1.278, 1.807, 3.194], [-1.278, 5.42, 3.194], [1.276, 4.522, 4.467], [-6.387, 0.904, 4.471], [0.001, 3.615, 4.462], [-1.28, 0.907, 4.47], [-5.113, 3.616, 4.472], [-5.108, 0.001, 4.474], [-3.837, 4.518, 4.47], [-2.555, 3.621, 4.466], [-2.556, 0.0, 4.472], [-1.274, 4.518, 4.469], [-3.831, 0.904, 4.47], [-0.001, 0.002, 4.466], [-0.002, 2.71, 5.731], [-2.557, 2.716, 5.74], [1.274, 5.422, 5.742], [-1.285, 1.811, 5.74], [-3.831, 1.807, 5.748], [-6.382, 1.813, 5.742], [-0.002, 6.326, 5.756], [-5.108, 6.323, 5.742], [-5.106, 2.714, 5.758], [-3.826, 5.421, 5.75], [-2.551, 6.324, 5.758], [-1.277, 5.421, 5.753], [-0.001, 3.618, 6.989], [-7.662, 0.005, 6.996], [-2.562, 0.003, 7.035], [-2.55, 3.62, 7.024], [1.275, 4.525, 7.005], [-5.105, 0.002, 7.041], [-3.836, 0.902, 7.019], [-1.279, 0.894, 7.009], [-5.109, 3.63, 7.03], [-6.381, 0.906, 7.019], [-1.275, 4.523, 7.027], [-3.828, 4.525, 7.025], [-0.007, 2.666, 8.238], [-1.281, 1.809, 8.277], [-3.827, 1.8, 8.315], [-2.554, 2.683, 8.291], [1.258, 5.431, 8.313], [-6.385, 1.811, 8.309], [-5.115, 6.315, 8.307], [-3.807, 5.44, 8.339], [-1.274, 5.432, 8.36], [-5.104, 2.693, 8.338], [-2.543, 6.33, 8.351], [0.002, 6.318, 8.347], [-0.013, 3.608, 9.372], [-0.008, 0.147, 9.335], [-5.098, 0.092, 9.606], [-2.558, 0.072, 9.567], [1.256, 4.46, 9.47], [-2.571, 3.642, 9.522], [-5.108, 3.755, 9.474], [-3.812, 0.905, 9.555], [-3.818, 4.52, 9.548], [-1.277, 4.46, 9.555], [-6.424, 0.857, 9.589], [-1.257, 0.899, 9.58], [-2.683, 1.862, 11.277], [0.347, 4.178, 11.405], [-2.55, 4.875, 11.571], [0.296, 1.431, 11.552], [-4.998, 3.047, 11.932], [-0.033, 6.612, 11.833], [-5.332, 5.591, 12.778], [-4.81, 0.527, 12.701], [-1.24, 3.06, 12.982], [-3.092, 5.716, 14.046], [-7.011, 0.462, 14.025], [-3.586, 3.19, 14.176], [-6.478, 2.986, 14.184], [-1.903, 0.76, 14.08], [-0.541, 5.341, 14.19], [-1.212, 3.06, 15.324], [-5.239, 5.649, 15.69], [-4.85, 0.51, 15.674], [-2.495, 4.884, 16.46], [0.073, 1.255, 16.461], [0.07, 6.703, 16.459], [-5.032, 3.078, 16.482], [0.3, 4.146, 17.268], [-2.705, 2.016, 17.269], [-3.755, 6.691, 17.634], [-5.612, 1.754, 18.804], [-4.46, 4.398, 18.804], [-1.368, 6.571, 18.804], [1.518, 6.807, 18.804], [-1.878, 4.028, 18.804], [-0.521, 2.128, 18.804], [-3.755, 6.691, 19.973], [-2.705, 2.016, 20.338], [0.3, 4.146, 20.339], [0.073, 1.255, 21.146], [-2.495, 4.884, 21.147], [-5.032, 3.078, 21.125], [0.07, 6.703, 21.148], [-4.85, 0.509, 21.934], [-5.239, 5.649, 21.917], [-1.212, 3.059, 22.284]]}}], "notes_on_the_results": {"notes": ["the search could add or remove atoms at the chemical potentials given, as if from a reservoir, and the interface energy includes what that gained; had the two crystals been their only source, with pure elements left over, the same cells would give 4.27 J/m², or less if those elements reacted in turn"]}, "run_times": ["structure search with the learned potential PET-MAD (248 atoms): 752 s on 16 vCPUs (Intel Xeon).", "r²SCAN relaxation in our DFT code (248 atoms): 602 s on 16 vCPUs (AMD EPYC).", "r²SCAN single point in our DFT code (248 atoms): 1,213 s on 16 vCPUs (AMD EPYC)."]}